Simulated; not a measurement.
{"formula": "Y2MoMnSi2C", "space_group": "Cm", "property": "orbital make-up of the electronic states", "method": {"name": "r²SCAN, with Löwdin's projections of the states", "program": "our DFT code", "known_error": "In our tests on 61 crystals, our DFT code and VASP agreed within 0.05 eV on a centre and 1 point on a share nine times in ten, but another choice of orbitals often changes a share by 10 to 60% of itself, and typically moves a centre by 0.1 eV, or by 0.3 for an early metal's d and 0.7 for a metal's p."}, "notes": ["Our DFT code projects the states on free atoms' orbitals, made orthogonal by Löwdin's method, and our own script averages over energy, so counts and shares are approximate.", "A shell's centre is the mean energy of the middle 80% of its filled states, over all its element's atoms, and its marks are the means around their 10% and 90% points. Its count includes its share of the bonds, so a formally empty shell has one too.", "Energies are from the Fermi level, and states are counted down to −12 eV, or −17 for Y 4d, Mo 4d, Si 3p and C 2p. A shell may have gaps between its marks, so its centre is a mean and needn't be a level. Weight in a distant band can pull a mark far out, and the centre too.", "Densities of states are of both spins, and are converged to about 5%, except beside narrow peaks and in dips. Those at the Fermi level are averaged over about 0.1 eV, so beside a steep edge they take in its tail.", "The rest of the states lies in shells that aren't named, such as most elements' outer s, or in no orbital, as between the atoms. Most metals' empty p shells aren't projected on, so their neighbours' counts and shares take in part of that weight.", "The d shell of Y is wide enough to take in part of the neighbours' states, so its weight in the filled states and at the Fermi level can be too high.", "The remaining notes are on the crystal's structure and ground state.", "r²SCAN can give a metal moments that are too large, or that the real one lacks, and can choose the wrong order."], "structure": {"cell": {"a": 10.863, "b": 3.835, "c": 7.048, "beta": 126.08}, "sites": [["Y", "2a", 0, 0, 0], ["Y", "2a", 0.1411, 0, 0.5886], ["Mo", "2a", 0.3667, 0, 0.2129], ["Mn", "2a", 0.7744, 0, 0.3753], ["Si", "2a", 0.4267, 0, 0.6158], ["Si", "2a", 0.7046, 0, 0.9641], ["C", "2a", 0.5741, 0, 0.2955]], "relaxed_in": "r²SCAN", "starting_structure": "a calculated one from the Open Quantum Materials Database"}, "values": {"filled_shells": {"Y 4d": {"electrons_per_atom": 2.1, "centre_eV": null, "lower_mark_eV": null, "upper_mark_eV": -0.5}, "Mo 4d": {"electrons_per_atom": 5.3, "centre_eV": -2.76, "lower_mark_eV": -5.7, "upper_mark_eV": -0.7}, "Mn 3d": {"electrons_per_atom": 5.7, "centre_eV": -2.49, "lower_mark_eV": -4.4, "upper_mark_eV": -0.8}, "Si 3p": {"electrons_per_atom": 3.0, "centre_eV": -3.13, "lower_mark_eV": -5.6, "upper_mark_eV": -1.3}, "C 2p": {"electrons_per_atom": 3.2, "centre_eV": -3.51, "lower_mark_eV": -4.7, "upper_mark_eV": -1.6}}, "states_at_the_fermi_level_per_eV_per_atom": 0.43, "mean_states_per_eV_per_atom_in_ranges_from_the_fermi_level": {"−1.5 to 0 eV": 0.55, "−0.3 to 0 eV": 0.37, "0 to 0.3 eV": 0.42, "0 to 1.5 eV": 0.55}, "shares_at_the_fermi_level_percent": {"Y 4d": 36, "Mo 4d": 23, "Mn 3d": 21, "Si 3p": 10, "C 2p": 3, "the rest": 7}, "states_at_the_fermi_level_per_eV_per_atom_of_its_element": {"Y 4d": 0.54, "Mo 4d": 0.7, "Mn 3d": 0.64, "Si 3p": 0.15, "C 2p": 0.095}}, "ground_state": {"method": "r²SCAN", "program": "our DFT code", "energy_above_hull_meV_per_atom": 21, "magnetic_order": "antiferromagnetic"}, "notes_on_the_results": {"notes": ["Part of Y 4d lies far down, among the s bands, which pull its lower mark down to −8.1 eV, and can pull its centre too, which comes out at −2.77 eV, so neither is given as a value.", "Within 1.5 eV of the Fermi level the density of states, per eV and atom and averaged over about 0.1 eV, is highest (0.87) at −1.25 eV. Within 1.5 eV of the Fermi level it is lowest (0.32) at −0.20 eV."]}, "run_times": {"this_property": ["Our DFT code, r²SCAN single point with density of states (14 atoms, 300 k-points, 1,944-point k-mesh for the density of states, spin-polarised): 2.3 min on 16 vCPUs (AMD EPYC)."]}}